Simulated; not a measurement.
{"formula": "Sr2HfSe4", "space_group": "Pbam", "property": "effective masses", "method": {"name": "r²SCAN+rVV10 without spin–orbit coupling or phonons, as the bare bands' conductivity masses, averaged over each edge's carriers at 300 K", "program": "The DFT code and BoltzTraP2 26.3.1", "known_error": "In our tests against HSE06 with spin–orbit coupling, r²SCAN's mean masses were 8% off for the electrons of 12 semiconductors and 13% off for the holes of nine, which were mostly too light."}, "notes": ["A carrier's mass is the harmonic mean over directions.", "The distance to the next band is the least at one k-point, among the states within 0.1 eV of the edge.", "The remaining notes are on the crystal's structure and ground state.", "The gap in r²SCAN+rVV10 is typically 20 to 30% too narrow, by our tests."], "structure": {"cell": {"a": 7.635, "b": 12.355, "c": 4.138}, "sites": [["Sr", "4g", 0.0924, 0.3196, 0], ["Hf", "2b", 0, 0, 0.5], ["Se", "4g", 0.2235, 0.051, 0], ["Se", "4h", 0.1213, 0.8011, 0.5]], "relaxed_in": "r²SCAN+rVV10", "starting_structure": "a calculated one from the Alexandria database"}, "values": {"electron_mass_mₑ": 0.58, "electron_masses_by_direction_mₑ": {"along c": 0.23, "along a": 1.8, "along b": 3.2}, "electron_density_of_states_mass_mₑ": 0.99, "effective_density_of_conduction_states_at_300_K_per_cm3": 2.5e+19, "conduction_bottom_at": "Γ", "distance_to_the_next_conduction_band_eV": 0.0, "hole_mass_mₑ": 0.65, "hole_masses_by_direction_mₑ": {"along b": 0.45, "along c": 0.62, "along a": 1.3}, "hole_density_of_states_mass_mₑ": 0.64, "effective_density_of_valence_states_at_300_K_per_cm3": 1.3e+19, "valence_top_at": "Γ", "distance_to_the_next_valence_band_eV": 0.31}, "ground_state": {"method": "r²SCAN+rVV10", "program": "dft", "energy_above_hull_meV_per_atom": 39, "magnetic_order": "none"}, "run_times": {"this_property": ["r²SCAN+rVV10 single point with band energies, 6 runs (14 atoms, 30 k-points): from 14 s (bands at 36 k-points) to 40 s (bands at 320 k-points) on 16 vCPUs (AMD EPYC), summing to 2.4 min.", "BoltzTraP2, band interpolation and Boltzmann transport (14 atoms, 5 bands, 613 irreducible k-points): 17 s on 4 vCPUs (AMD EPYC).", "Together these used 39 vCPU-minutes."]}}